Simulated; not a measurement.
{"formula": "ZnFeP2O7", "space_group": "P-1", "property": "relaxed structure and formation energy", "method": {"name": "r²SCAN+U (U = 2.5 eV on Fe)", "program": "dft", "known_error": "On oxides and halides with a U in our tests, it missed measured formation enthalpies by 0.03 eV per atom and volumes by 1% on average. Its competing phases and elements may have used any of our builds. Put on one zero, their energies agreed within 0.13 meV per atom in nine of ten, but about one magnetic run in fifty ended in another state."}, "notes": ["A learned potential took the relaxation's first steps, and DFT finished it. No distortion of lower symmetry was looked for, except any that an order of spins or orbitals brings, so the crystal may be unstable against one.", "The hull is built from a list of measured and predicted phases of these elements, in the same method. Most of those were relaxed by a learned potential and then loosely by DFT, which in a few left the potential's cell as it was.", "The energies of the metals with a U, and of O₂, F₂ and Cl₂, each have a shift that is fitted to measured formation enthalpies.", "A label such as P1 counts that element's sites, in the structure's order.", "The formation energy is relative to hcp Zn, Fe's fitted energy, black P (measured enthalpies usually start from red P or else from white P, which lies higher) and O₂'s fitted energy.", "Its gap is called direct or indirect in the zone of the magnetic cell, which is twice as large as the crystal's primitive cell and folds its bands.", "In our tests on oxides, the gap in r²SCAN with a U missed measured ones by 0.5 eV on average, and was about as often too wide as too narrow.", "r²SCAN+U can choose the wrong magnetic order, or give one to a crystal that really has none."], "caution": "Some of these results are doubtful; see the notes after them.", "structure": {"cell": {"a": 6.124, "b": 6.726, "c": 7.044, "alpha": 77.05, "beta": 64.69, "gamma": 79.52}, "sites": [["Zn", "2i", 0.192, 0.1667, 0.3827], ["Fe", "2i", 0.4102, 0.306, 0.695], ["P", "2i", 0.1443, 0.6333, 0.1944], ["P", "2i", 0.2667, 0.8194, 0.7432], ["O", "2i", 0.0912, 0.9295, 0.6426], ["O", "2i", 0.1121, 0.3349, 0.6295], ["O", "2i", 0.0965, 0.7544, 0.9869], ["O", "2i", 0.22, 0.4125, 0.1636], ["O", "2i", 0.3222, 0.7445, 0.2158], ["O", "2i", 0.4005, 0.6292, 0.6464], ["O", "2i", 0.4481, 0.9595, 0.7254]], "relaxed_in": "r²SCAN+U (U = 2.5 eV on Fe)", "before_relaxation": {"source": "a calculated one from the Materials Project", "space_group": "P-1", "cell": {"a": 6.23, "b": 6.829, "c": 7.196, "alpha": 76.08, "beta": 65.7, "gamma": 79.57}, "sites": [["Zn", "2i", 0.1851, 0.1709, 0.3918], ["Fe", "2i", 0.4178, 0.3038, 0.6921], ["P", "2i", 0.1444, 0.6357, 0.1897], ["P", "2i", 0.2765, 0.8165, 0.7369], ["O", "2i", 0.1006, 0.9257, 0.636], ["O", "2i", 0.1093, 0.3271, 0.647], ["O", "2i", 0.1094, 0.7487, 0.9755], ["O", "2i", 0.2146, 0.4133, 0.172], ["O", "2i", 0.3189, 0.7459, 0.2132], ["O", "2i", 0.4076, 0.6289, 0.643], ["O", "2i", 0.4541, 0.9568, 0.721]]}}, "values": {"formation_energy_eV_per_atom": -2.236, "energy_above_hull_meV_per_atom": 20, "band_gap_eV": 3.25, "gap_is_direct": true, "least_direct_gap_eV": 3.25, "density_g_per_cm3": 3.85, "volume_Å3_per_atom": 11.56, "magnetic_order": "antiferromagnetic", "kind_of_order_is_decided_in_this_method": true, "net_moment_μB_per_formula_unit": 0.0, "dimensions_of_bonding": 3, "is_polar": false, "nearest_neighbours_Å": {"P–O": 1.5, "Fe–O": 1.94, "Zn–O": 1.97}, "neighbours": {"Zn": "5 O at 1.97 to 2.12 Å [ZnO₅ trigonal bipyramid]", "Fe": "5 O at 1.94 to 2.27 Å [distorted FeO₅ square pyramid]", "P1 and P2": "4 O at 1.50 to 1.62 Å", "O1": "1 P at 1.53 Å and 2 Zn at 2.05 and 2.09 Å", "O2 and O7": "1 P at 1.53 to 1.54 Å, 1 Fe at 2.03 to 2.27 Å and 1 Zn at 2.08 to 2.12 Å", "O3": "2 P at 1.59 and 1.62 Å (134° apart)", "O4": "1 P at 1.51 Å and 1 Zn at 1.97 Å (P–O–Zn 128°)", "O5": "1 P at 1.50 Å and 1 Fe at 1.94 Å (P–O–Fe 141°)", "O6": "1 P at 1.52 Å and 2 Fe at 2.12 and 2.16 Å"}, "shortest_distances_of_other_pairs_Å": {"Zn–Zn": 3.2, "Fe–Fe": 3.29, "Zn–Fe": 3.38}, "lowest_mixture_of_other_formulas": [{"formula": "Fe2P2O7", "space_group": "P2_1/c", "share_of_atoms": 0.5, "formation_energy_eV_per_atom": -2.231, "structure_is_from": "the Materials Project"}, {"formula": "Zn2P2O7", "space_group": "Pbcm", "share_of_atoms": 0.5, "formation_energy_eV_per_atom": -2.282, "structure_is_from": "the Materials Project"}], "energy_above_that_mixture_meV_per_atom": 20}, "notes_on_the_results": {"notes": ["Through its 5 O, Zn shares an edge with 1 Zn, and corners with 2 Fe and 5 P. Through its 5 O, Fe shares an edge with 1 Fe, and corners with 2 Zn and 5 P. Through its 4 O, P1 shares corners with 2 Zn, 2 Fe and 1 P (P–O–P 134°). Through its 4 O, P2 shares corners with 3 Zn, 3 Fe and 1 P (P–O–P 134°).", "Another structure of this formula, one from the Materials Project in space group P2_1/c, lies 18 meV per atom below the crystal. That structure has a formation energy of −2.254 eV per atom and 11.2 Å³ per atom, and is listed with 44 atoms in its primitive cell. On its own mesh of k-points, that structure's gap is 3.3 eV in r²SCAN+U (a full calculation may find another magnetic order, and a gap that differs by about 1 eV).", "The Zn₂P₂O₇ in the mixture lies 3 meV per atom below a measured form, which is in space group C2/c (COD 2310787).", "Occupations of the d shells' natural orbitals, out of 1 for each spin, with U = 2.5 eV on Fe: Fe, majority 1.00 × 3, 0.99, 0.98 and minority 0.99, 0.12, 0.05, 0.04, 0.03.", "The electrons with a U may settle in several states, and this is the lowest that a search found in this cell."]}, "run_times": {"relaxation_and_ground_state": ["The learned potential PET-OMat, first guess at the structure, which DFT may not use (22 atoms): 9 s on 4 vCPUs (AMD EPYC).", "r²SCAN+U single point, 28 runs (spin-polarised): from 8 s (22 atoms, 48 k-points, light settings) to 44 s (44 atoms, 90 k-points) on 16 vCPUs (AMD EPYC), summing to 7.7 min.", "r²SCAN+U single point (22 atoms, 48 k-points, light settings): 14 s on 4 vCPUs (AMD EPYC).", "r²SCAN+U search for the lowest filling of the orbitals (22 atoms, 12 k-points, spin-polarised, light settings): 57 s on 4 vCPUs (AMD EPYC).", "r²SCAN+U search for the lowest filling of the orbitals (44 atoms, 8 k-points, spin-polarised, light settings): 27 s on 16 vCPUs (AMD EPYC).", "r²SCAN+U relaxation (22 atoms, 48 k-points, spin-polarised, 7 steps): 27 s on 16 vCPUs (AMD EPYC).", "r²SCAN+U single point with band energies, 2 runs (44 atoms, 90 k-points, spin-polarised): 97 s (bands at 29 k-points) and 2.5 min (bands at 107 k-points) on 16 vCPUs (AMD EPYC).", "Together these used 3.5 vCPU-hours."]}}